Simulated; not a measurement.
{"formula": "AlTeBr", "space_group": "P2_1/c", "property": "spin–orbit splittings at the band edges", "method": {"name": "r²SCAN with spin–orbit coupling", "program": "dft", "known_error": "In our tests on 11 semiconductors with no atom heavier than tellurium, r²SCAN's split-off energies were typically 5% under the measured ones (in Carrier and Wei, arXiv:cond-mat/0403409), while its gaps are usually too narrow, and its spin splittings have had only one test against measurement (Sakano et al., arXiv:1205.3005)."}, "notes": ["The bands, and so the gap, were made self-consistent with spin–orbit coupling, with no atom moved.", "The crystal has an inversion, which with time reversal keeps every level twofold, so no band's spins are split.", "Coordinates of k are in the reciprocal axes of the conventional cell.", "The remaining notes are on the crystal's structure and ground state.", "The gap in r²SCAN+rVV10 is typically 20 to 30% too narrow, by our tests.", "With spin–orbit coupling a gap in r²SCAN+rVV10 is usually too narrow, so it needn't be nearer the real one than the gap without."], "caution": "Some of these results are doubtful; see the notes after them.", "structure": {"cell": {"a": 7.62, "b": 7.205, "c": 7.91, "beta": 116.94}, "sites": [["Al", "4e", 0.0559, 0.1968, 0.4115], ["Te", "4e", 0.1741, 0.6513, 0.9192], ["Br", "4e", 0.3345, 0.1375, 0.093]], "relaxed_in": "r²SCAN+rVV10", "starting_structure": "a calculated one, made by putting other elements into a structure from the Materials Project or the Crystallography Open Database and relaxing it with the learned potential PET-OMat"}, "values": {"r²SCAN_gap_without_the_coupling_eV": 3.21, "r²SCAN_gap_with_the_coupling_eV": 3.05, "valence_top_at": "Γ", "conduction_bottom_at": "near k = (0.29, 0.38, −0.33)", "valence_spin_splitting_meV": 0, "valence_spin_splitting_coefficient_α_eV_Å": 0, "conduction_spin_splitting_meV": 0, "conduction_spin_splitting_coefficient_α_eV_Å": 0}, "ground_state": {"method": "r²SCAN+rVV10", "program": "dft", "energy_above_hull_meV_per_atom": 9, "magnetic_order": "none"}, "notes_on_the_results": {"notes": ["Without the coupling, the valence edge at Γ has three levels within 344 meV. With it, the second pair of levels there lies 192 meV lower than the first, and the third 553 meV lower. The closest fit to one threefold level has a split-off energy of 384 meV. That doesn't count as a value, since levels so far apart may be unrelated, and fit by chance.", "Without the coupling, the conduction edge isn't a threefold level that lies clear of the other bands, so it gets no split-off energy.", "The remaining notes are on the crystal's structure and ground state.", "The crystal lies 9 meV per atom above another structure of this formula, one from Alexandria in space group Pnnm."]}, "run_times": {"this_property": ["r²SCAN single point (12 atoms, 36 k-points): 7 s on 4 vCPUs (AMD EPYC).", "r²SCAN single point (12 atoms, 5×5×5 k-mesh): 4 s on 16 vCPUs (AMD EPYC).", "r²SCAN single point with band energies (12 atoms, 36 k-points, bands at 85 k-points): 11 s on 16 vCPUs (Intel Xeon).", "r²SCAN single point with band energies (12 atoms, 36 k-points, bands at 22 k-points): 9 s on 4 vCPUs (AMD EPYC).", "r²SCAN+SOC single point with band energies (12 atoms, 36 k-points, with a search for the band edges over many further k-points): 8 s on 16 vCPUs (AMD EPYC).", "Together these used 7.2 vCPU-minutes."]}}